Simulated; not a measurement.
{"material": "amorphous Sb₄₃Ag₇Se₅₀", "nominal_atomic_percent": {"Ag": 7.0, "Sb": 43.0, "Se": 50.0}, "how_its_cells_were_made": "The learned potential PET-MAD-S 1.6 cooled 6 melts of about 100 atoms (starting temperature 1000 to 1100 K) at 8.1 to 8.8 K/ps, under 1 GPa and with its pressure corrected to DFT's, to 45% of their starting temperature, and then to 300 K in a few ps. VASP, in r²SCAN+rVV10 without spin, then relaxed each glass's atoms and volume at 0 K. The melts were cooled under a load, which was chosen to bring six trial glasses near their measured densities. So fast a quench leaves more disorder than a real glass has, and the composition may really crystallise or unmix.", "cell": "Number 4 of 6. One cell's values scatter about the glass's.", "atoms_in_the_cell": {"Ag": 7, "Sb": 43, "Se": 50}, "structure": {"method": "A learned potential's quench, last relaxed in r²SCAN+rVV10 by our DFT code.", "cubic_cell_side_angstrom": 14.41, "positions_angstrom": {"Ag": [[3.3, 7.96, 12.58], [11.49, 13.31, 12.76], [8.43, 6.8, 8.3], [0.78, 0.69, 5.48], [6.77, 8.1, 0.53], [4.25, 7.21, 1.87], [10.52, 8.75, 7.27]], "Sb": [[2.96, 10.78, 6.82], [3.54, 11.84, 13.1], [4.66, 12.98, 9.01], [2.78, 4.06, 10.1], [0.26, 4.07, 7.08], [12.6, 5.56, 2.18], [11.23, 2.48, 13.33], [9.84, 10.83, 1.12], [10.51, 6.12, 12.13], [6.19, 9.11, 4.7], [7.36, 11.61, 11.83], [9.3, 9.51, 11.21], [3.32, 2.14, 6.06], [2.11, 7.47, 8.78], [7.07, 2.97, 8.15], [14.14, 1.45, 11.02], [8.82, 13.67, 5.85], [12.56, 12.19, 8.88], [4.34, 12.98, 3.54], [0.7, 0.65, 0.27], [9.44, 7.23, 3.86], [7.6, 3.97, 11.75], [1.06, 5.27, 13.61], [12.91, 7.97, 0.57], [0.12, 7.01, 3.84], [3.61, 4.3, 0.23], [13.28, 8.66, 9.94], [4.15, 4.43, 7.56], [4.87, 2.63, 3.56], [10.26, 12.01, 3.74], [4.3, 10.54, 1.85], [8.46, 1.33, 1.99], [0.04, 12.66, 2.68], [5.51, 11.74, 5.88], [14.27, 10.7, 13.64], [6.64, 9.63, 8.43], [5.05, 1.17, 14.04], [9.01, 13.85, 9.81], [8.65, 13.02, 14.0], [7.11, 4.17, 4.74], [11.15, 0.92, 5.22], [11.86, 4.22, 5.36], [12.89, 11.25, 4.73]], "Se": [[4.16, 10.12, 9.2], [8.9, 4.45, 9.54], [2.24, 12.94, 8.12], [5.89, 2.46, 10.42], [10.22, 4.62, 14.36], [3.61, 8.86, 3.73], [6.23, 13.39, 0.61], [12.96, 6.88, 12.54], [9.1, 1.25, 7.93], [6.95, 10.15, 2.09], [1.6, 2.15, 12.72], [7.21, 0.36, 4.08], [1.9, 12.79, 4.57], [3.31, 4.61, 2.8], [14.35, 3.02, 4.59], [9.67, 5.95, 6.06], [4.09, 13.77, 11.42], [0.62, 5.51, 9.69], [12.05, 12.13, 0.47], [9.29, 8.1, 13.45], [12.38, 10.77, 11.21], [6.52, 2.89, 0.93], [5.22, 0.87, 7.35], [7.26, 8.05, 10.4], [12.52, 3.53, 11.33], [2.68, 6.24, 6.49], [1.11, 7.49, 0.6], [8.89, 1.77, 12.27], [9.2, 3.42, 3.33], [11.41, 14.39, 10.52], [13.11, 9.86, 7.57], [9.99, 11.85, 8.3], [4.01, 6.63, 10.26], [6.02, 7.61, 7.02], [1.99, 10.09, 11.94], [3.06, 0.64, 1.38], [1.13, 10.6, 1.61], [5.55, 10.09, 12.82], [12.21, 3.46, 7.8], [6.9, 6.37, 3.35], [12.62, 8.76, 3.46], [14.0, 3.87, 0.85], [11.24, 14.4, 2.82], [4.97, 6.45, 13.89], [11.12, 7.36, 9.45], [12.93, 13.75, 6.26], [13.37, 6.33, 6.13], [1.2, 1.91, 8.99], [0.65, 13.12, 12.9], [9.17, 9.52, 5.14]]}}, "density": {"method": "The volume that VASP's r²SCAN+rVV10 gave after the learned potential's quench.", "known_error": "It was about 4% under the measured density in 32 chalcogenide glasses and films.", "g_per_cm3": 5.52}, "thermal_conductivity": {"method": "Calculated by the harmonic theory of Allen and Feldman, in r²SCAN+rVV10 without spin, by our plane-wave PAW DFT code. That relaxed the cell's atoms again at its volume, to 0.003 eV/Å, and found its force constants by perturbation theory, at 420 eV and Γ. They were interpolated to 4×4×4 wavevectors, with the long-ranged forces of the Born charges. A mode's diffusivity sums its couplings to the others by the heat flux, and we gave that sum's delta function a Gaussian's standard deviation of 0.33 meV, which is four spacings of the lower half of the modes. The modes have Bose–Einstein statistics, and the structure is frozen at every temperature. Anharmonicity, the long free paths of sound waves, any electrons' heat and a film's interfaces are left out.", "known_error": "It usually reads low, and it failed its check on changes. For about 35 chalcogenide glasses and films at room temperature, it gave a median of about 0.75 of the measured value, and 0.6 to 1.15 for eight in ten. Most bulk selenides read about 0.7, as did Ge₂Sb₂Te₅, the best-measured film, while one laboratory's films and two Te-rich glasses mostly read high. It followed the changes among bulk Ge–Ga–Se glasses, but among like tellurides it did worse than assuming none. Other temperatures are unchecked, and many such glasses soften or crystallise below 600 K.", "at_300_k_w_per_m_k": 0.172, "along_x_y_and_z_at_300_k_w_per_m_k": [0.172, 0.169, 0.175], "by_temperature_w_per_m_k": {"100 K": 0.155, "150 K": 0.165, "200 K": 0.169, "250 K": 0.171, "300 K": 0.172, "400 K": 0.173, "500 K": 0.174, "600 K": 0.174}}, "dielectric_response": {"method": "Perturbation theory in r²SCAN+rVV10 by our DFT code, on one shifted k-point, with the ions' part from the harmonic modes at Γ. One soft mode can dominate that part in a cell.", "known_error": "These weren't checked against measurements, and defect levels in a quenched cell's gap can inflate them. In 99 chalcogenide cells the electronic constant was a median 6% above that of a method in VASP, and the static one 9%. In this cell, the program warned that the k-points may be too few for this response.", "electronic_dielectric_constant": 13.6, "static_dielectric_constant": 30.0, "mean_born_charges_e": {"Ag": 1.13, "Sb": 2.45, "Se": -2.27}}, "run_times": ["r²SCAN+rVV10 relaxation, perturbation theory with a field and Allen–Feldman sums in our DFT code (100 atoms): 3,992 s on 16 vCPUs (AMD EPYC)."]}